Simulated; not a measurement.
{"formula": "Ba2BiScS5", "space_group": "Cmc2_1", "property": "spin–orbit splittings at the band edges", "method": {"name": "r²SCAN with spin–orbit coupling", "program": "dft", "known_error": "In our tests on 11 semiconductors with no atom heavier than tellurium, r²SCAN's split-off energies were typically 5% under the measured ones (in Carrier and Wei, arXiv:cond-mat/0403409), while its gaps are usually too narrow, and its spin splittings have had only one test against measurement (Sakano et al., arXiv:1205.3005)."}, "notes": ["The bands, and so the gap, were made self-consistent with spin–orbit coupling, with no atom moved.", "Coordinates of k are in the reciprocal axes of the conventional cell.", "The remaining notes are on the crystal's structure and ground state.", "Without spin–orbit coupling, the gap in r²SCAN+rVV10 of a compound of Pb, Bi or Po can be far wider than the real one, as it is in PbTe and Bi₂Te₃.", "With spin–orbit coupling a gap in r²SCAN+rVV10 is usually too narrow, so it needn't be nearer the real one than the gap without."], "values": {"r²SCAN_gap_without_the_coupling_eV": 1.26, "r²SCAN_gap_with_the_coupling_eV": 1.08, "valence_top_at": "near k = (0.5, 0, 0)", "conduction_bottom_at": "near k = (0.46, 0, 0)", "valence_spin_splitting_meV": 3, "conduction_spin_splitting_meV": 74, "conduction_spin_splitting_coefficient_α_eV_Å": 0.45}, "structure": {"cell": {"a": 4.137, "b": 17.359, "c": 13.303}, "sites": [["Ba", "4a", 0, 0.1065, 0], ["Ba", "4a", 0, 0.1449, 0.3774], ["Bi", "4a", 0, 0.4658, 0.2258], ["Sc", "4a", 0, 0.2154, 0.6571], ["S", "4a", 0, 0.07, 0.6078], ["S", "4a", 0, 0.2786, 0.0336], ["S", "4a", 0, 0.318, 0.2901], ["S", "4a", 0, 0.36, 0.6848], ["S", "4a", 0, 0.4893, 0.9167]], "relaxed_in": "r²SCAN+rVV10", "starting_structure": "a calculated one from the Alexandria database"}, "ground_state": {"method": "r²SCAN+rVV10", "program": "dft", "energy_above_hull_meV_per_atom": 98, "magnetic_order": "none"}, "notes_on_the_results": {"notes": ["Without the coupling, neither edge is a threefold level that lies clear of the other bands, so no split-off energy is given.", "Spins at the valence edge: the band's two branches lie 3.1 meV apart. The edge lies 0.181 Å⁻¹ from the zone-boundary point k = (0.5, 0.5, 0), where time reversal makes them meet, and 18 meV higher than the band there. That is more than the splitting, so the edge has been moved by something else, and no linear coefficient describes it. Close to that point the band's branches part by 2αk, with α of 0.05 eV Å roughly along [1 0 0], under 0.05 along [0 0 1], and next to nothing at right angles to both, which doesn't count as the edge's.", "Spins at the conduction edge: the band's two branches lie 74 meV apart. The edge lies 0.192 Å⁻¹ from the zone-boundary point k = (0.5, 0.5, 0), where time reversal makes them meet, and 27 meV lower than the band there. Near that point they part by 2αk, with a linear coefficient α of 0.45 eV Å roughly along [1 0 0] and 0.06 across it. The edge's offset is partly in a direction with less splitting, and parts the levels only as 0.101 Å⁻¹ would at the largest α. The spins keep mostly to one axis, along [1 1 0]. Their component along it makes up 98% of their squared length, with each direction of k weighted by its splitting squared. The points that are equivalent to it, or nearly, have other axes, and over them all the share is 92%. Rashba's pattern makes up 49% of the spins' squared length, with the same weights."]}, "run_times": {"this_property": ["r²SCAN single point, 2 runs (18 atoms): 21 s (24 k-points) and 27 s (96 k-points) on 4 vCPUs (AMD EPYC).", "r²SCAN single point with band energies, 2 runs (18 atoms, 24 k-points): 17 s (bands at 48 k-points) and 20 s (bands at 33 k-points) on 16 vCPUs (AMD EPYC).", "r²SCAN single point with band energies (18 atoms, 24 k-points, bands at 17 k-points): 30 s on 4 vCPUs (AMD EPYC).", "r²SCAN+SOC single point with band energies (18 atoms, 24 k-points, with a search for the band edges over many further k-points): 96 s on 16 vCPUs (AMD EPYC).", "Together these used 41 vCPU-minutes."]}}